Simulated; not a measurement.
{"material": "amorphous SiO₂/largely crystalline HfO₂ with an oxide layer of Ac, at 10.9×10¹⁴ cations/cm²", "family": "thinner and thicker dipole layers between amorphous silica and largely crystalline hafnia", "design": {"dopant": "Ac", "codopant": null, "share": 50, "cations": 12}, "added_cations_1e14_per_cm2": {"Ac": 10.88}, "method": "Learned potentials made this structure. NEP89 quenched the two films, and PET-MAD relaxed them, and then, with every mass set to 25 u, melted the middle of the stack at 5000 K, held it at 3200 K for 4.5 ps, cooled it to 1400 K in 9 ps and then to 100 K, and relaxed it. r²SCAN at 500 eV (PAW, Γ point, dipole correction) then relaxed it for up to 12 steps, towards 0.12 eV/Å. Atoms tagged 0 stayed where the potentials put them, and those tagged 2 moved as one body. The undoped stacks' and crystalline oxides' values were calculated beforehand in the DFT code, with the same PAW files. A threshold shift is the vacuum step of a blank, which is the same stack with a layer of HfO₂, less this stack's. The blank's layer has as many cations as this one. What HSE06 adds to the blank is taken from a blank with eight. No cell was tested for whether bonds still join the silica to the hafnia.", "check_against_measurements": "At this dose the method failed its check. With La, Al and Y, mean shifts from the blank were 0.37 V off, where predicting no shift gives 0.29, though the three came out in the measured order. From the stack with no layer, which wasn't the check's zero, they were 0.20 V off. The measured values were interpolated or scaled from other doses, and the other elements and quantities are unchecked at this one. No measured shift was compared for Ac.", "limits": "There is no silicon channel, gate metal or fixed charge, and the layer was put at the interface by hand. The potentials have no explicit long-range electrostatics. PET-MAD's energies favour large dipoles more than r²SCAN's do, so it probably exaggerates differences between layers. The slab's free faces can set its gap. The melt's height is fixed by an assumed volume for each oxide, which the added thickness mostly repeats.", "note": "This is one small glass. Its step scatters from glass to glass by 0.6 to 1.2 V, depending on the layer, so only the mean of many is a prediction. A state's shares are as the DFT code divides it among the atoms, and another division would give other shares.", "zero_of_the_shifts": "The blank only adds HfO₂ to HfO₂, which should shift nothing, yet its vacuum step lies 0.41 ± 0.05 V from that of the stack with no layer, for an unknown cause. So the zero of these shifts is unsure by about that much, and those from the blank were mostly more negative than the measured ones.", "threshold_shift_of_all_cells_V": {"mean": -0.761, "standard_error": 0.081, "cells": 127, "mean_from_the_stack_with_no_layer": -0.349}, "left_out_of_the_mean_because": "the gap was under 0.2 eV", "r2SCAN": {"vacuum_step_hafnia_less_silica_eV": -0.774, "slab_gap_eV": 0.047, "highest_filled_state_shares": {"O": 0.91, "Si": 0.02, "Hf": 0.0, "Ac": 0.06}, "lowest_empty_state_shares": {"O": 0.93, "Si": 0.0, "Hf": 0.01, "Ac": 0.06}, "threshold_shift_V": -0.565, "largest_force_left_eV_per_angstrom": 0.079, "dopants": {"Ac": {"effective_coordination_number": 5.99, "oxygen_bond_angstrom": 2.542, "share_of_its_oxygens_on_Si": 0.37, "share_of_its_oxygens_on_Hf": 0.47}}, "Si_O_Si_bridges": 41, "oxygens_on_one_Si": 12, "O_O_bonds": 0}, "structure_from_the_learned_potentials": {"cell_angstrom": [10.5, 10.5, 31.0], "elements": "O O O O O O O O O O Si O O Si O Si O Si Si Si O O Si O Si Si O O O O O O O O O Si Si Si Si O O O O Si Si Si Si O O O O O O Si O Si Si Si O Si Si O O O Si O O O O O O O Hf O O Hf O O O Hf Hf O Hf O Hf Hf Hf Hf O Hf O O Hf O O O Hf Hf Hf O O O O O O O O O O O O Hf Hf O Hf Hf O O O Hf O O Hf O O O O O Hf O O O O O O Hf O O Hf O O O O Hf O Ac O O O O O Ac Ac Ac O Ac Ac O Ac Ac O Ac O Ac O O O O O O O Ac Ac O", "tags": "000000101001100110010111001110000001011111110011010100101011101010111111111211222211112211212122112222211112221211221211111121212122122122112222111111111111111111111111111111", "positions_angstrom": [[5.554, 1.892, 6.045], [6.562, 4.452, 5.536], [10.26, 9.547, 7.482], [0.335, 1.472, 8.601], [4.855, 10.169, 7.409], [3.696, 0.195, 5.068], [9.713, 5.158, 10.251], [0.95, 10.071, 5.155], [9.75, 6.921, 13.711], [6.982, 8.707, 7.51], [5.445, 3.518, 6.339], [9.591, 4.389, 20.551], [7.664, 0.695, 11.656], [2.313, 3.588, 5.972], [0.058, 5.784, 7.748], [4.045, 7.247, 9.893], [0.832, 3.192, 13.351], [0.138, 5.9, 6.133], [1.889, 1.726, 8.204], [5.233, 9.524, 14.62], [4.656, 7.613, 8.314], [1.737, 5.17, 9.618], [0.486, 7.977, 13.704], [7.965, 3.584, 9.258], [2.177, 0.62, 5.528], [10.296, 10.442, 8.81], [7.937, 4.144, 11.854], [5.107, 1.678, 11.158], [9.844, 2.582, 11.003], [8.821, 9.131, 5.451], [3.919, 3.954, 5.881], [5.776, 3.847, 7.929], [0.394, 7.495, 5.783], [2.238, 0.575, 7.137], [6.264, 9.827, 5.269], [6.424, 7.995, 11.952], [7.304, 8.705, 5.896], [3.746, 2.26, 10.644], [0.32, 5.856, 9.321], [0.316, 7.398, 9.789], [8.775, 10.415, 9.419], [6.389, 5.431, 10.105], [5.938, 8.753, 13.296], [3.08, 5.134, 10.513], [7.601, 5.665, 5.979], [6.919, 4.729, 8.733], [7.511, 10.146, 10.426], [4.08, 8.551, 15.171], [7.612, 5.646, 7.601], [2.776, 8.255, 10.138], [9.173, 5.46, 5.532], [1.003, 8.398, 12.17], [2.057, 3.175, 7.52], [10.387, 9.056, 5.939], [0.719, 9.91, 10.067], [5.102, 0.3, 5.925], [6.608, 5.129, 11.723], [5.566, 8.991, 8.275], [5.12, 7.713, 11.031], [1.233, 8.452, 10.574], [8.937, 3.762, 10.538], [7.103, 7.134, 5.442], [5.472, 4.48, 12.618], [1.957, 2.213, 5.106], [2.347, 3.521, 12.949], [1.336, 4.87, 5.622], [6.113, 9.811, 9.607], [6.994, 6.549, 12.427], [3.9, 3.816, 10.141], [2.588, 4.969, 12.106], [2.894, 1.535, 9.454], [7.674, 8.704, 11.23], [8.632, 8.769, 18.988], [2.946, 2.057, 20.33], [10.136, 1.835, 20.166], [1.315, 7.299, 24.399], [2.665, 9.808, 20.06], [6.638, 4.09, 20.466], [8.314, 5.934, 25.875], [10.065, 4.634, 25.504], [4.817, 2.05, 24.402], [4.817, 5.931, 25.871], [10.162, 5.889, 21.799], [8.296, 9.806, 21.826], [1.206, 3.107, 20.552], [6.55, 0.211, 21.722], [6.563, 9.883, 25.501], [6.568, 4.638, 25.502], [0.31, 3.664, 16.284], [4.485, 8.782, 19.64], [6.563, 8.41, 24.109], [1.426, 4.641, 21.798], [1.314, 2.048, 24.403], [1.321, 7.151, 22.303], [1.314, 8.739, 25.924], [8.313, 0.681, 25.879], [3.245, 5.824, 18.581], [9.949, 0.44, 21.767], [10.063, 9.885, 25.502], [3.066, 3.16, 24.118], [10.065, 3.16, 24.116], [8.312, 8.74, 25.921], [4.818, 3.49, 25.928], [4.695, 7.044, 22.281], [1.218, 9.856, 22.152], [4.795, 1.853, 22.184], [6.535, 9.083, 19.937], [4.811, 0.681, 25.874], [10.065, 8.41, 24.112], [3.065, 8.412, 24.112], [3.854, 5.123, 16.793], [8.314, 7.298, 24.397], [3.062, 5.985, 21.861], [8.516, 6.903, 22.261], [4.814, 7.299, 24.397], [3.066, 4.634, 25.504], [1.261, 1.876, 22.254], [1.316, 5.93, 25.872], [4.953, 6.893, 18.882], [8.238, 2.852, 20.235], [2.718, 2.296, 11.948], [3.972, 4.777, 20.526], [1.235, 8.513, 20.674], [1.781, 4.22, 18.84], [8.316, 3.491, 25.929], [7.945, 6.827, 18.883], [10.062, 5.882, 23.916], [6.179, 6.336, 15.44], [8.315, 2.048, 24.404], [6.525, 1.475, 20.114], [1.314, 3.488, 25.932], [3.057, 0.632, 23.918], [10.181, 9.642, 20.008], [3.065, 5.883, 23.918], [10.06, 0.632, 23.919], [2.983, 0.536, 21.756], [4.814, 8.739, 25.925], [6.562, 0.633, 23.918], [4.899, 2.94, 20.357], [1.31, 0.869, 16.655], [1.312, 0.68, 25.876], [6.566, 5.883, 23.914], [6.568, 3.161, 24.115], [3.063, 9.886, 25.502], [1.691, 7.361, 14.591], [2.018, 9.034, 16.483], [8.275, 3.012, 18.24], [8.89, 2.002, 14.258], [6.4, 2.728, 15.825], [8.656, 5.512, 16.174], [4.272, 9.735, 17.956], [8.111, 7.807, 15.425], [6.017, 0.849, 17.452], [9.546, 1.539, 16.65], [4.772, 2.855, 18.373], [9.569, 4.466, 14.26], [10.163, 5.69, 18.043], [4.697, 9.841, 21.551], [10.074, 0.93, 12.573], [2.565, 2.921, 16.625], [2.856, 7.24, 20.241], [6.485, 4.695, 17.178], [9.683, 8.168, 17.348], [6.631, 6.48, 20.967], [1.891, 6.985, 17.761], [8.319, 1.874, 22.146], [8.165, 10.371, 17.891], [4.684, 0.5, 14.322], [3.204, 3.694, 14.314], [10.418, 7.011, 20.144], [6.514, 9.688, 15.617], [6.176, 2.054, 13.273], [4.111, 6.113, 14.464], [10.455, 9.388, 14.366]]}, "structure_after_r2SCAN": {"cell_angstrom": [10.5, 10.5, 31.0], "elements": "O O O O O O O O O O Si O O Si O Si O Si Si Si O O Si O Si Si O O O O O O O O O Si Si Si Si O O O O Si Si Si Si O O O O O O Si O Si Si Si O Si Si O O O Si O O O O O O O Hf O O Hf O O O Hf Hf O Hf O Hf Hf Hf Hf O Hf O O Hf O O O Hf Hf Hf O O O O O O O O O O O O Hf Hf O Hf Hf O O O Hf O O Hf O O O O O Hf O O O O O O Hf O O Hf O O O O Hf O Ac O O O O O Ac Ac Ac O Ac Ac O Ac Ac O Ac O Ac O O O O O O O Ac Ac O", "tags": "000000101001100110010111001110000001011111110011010100101011101010111111111211222211112211212122112222211112221211221211111121212122122122112222111111111111111111111111111111", "positions_angstrom": [[5.554, 1.892, 6.045], [6.562, 4.452, 5.536], [10.26, 9.547, 7.482], [0.335, 1.472, 8.601], [4.855, 10.169, 7.409], [3.696, 0.195, 5.068], [9.691, 5.179, 10.243], [0.95, 10.071, 5.155], [9.824, 6.943, 13.562], [6.982, 8.707, 7.51], [5.445, 3.518, 6.339], [9.584, 4.41, 20.245], [7.735, 0.536, 11.663], [2.313, 3.588, 5.972], [0.058, 5.784, 7.748], [4.037, 7.222, 9.854], [1.013, 2.978, 13.218], [0.138, 5.9, 6.133], [1.889, 1.726, 8.204], [5.271, 9.538, 14.404], [4.656, 7.613, 8.314], [1.712, 5.174, 9.579], [0.572, 7.96, 13.601], [7.976, 3.579, 9.214], [2.177, 0.62, 5.528], [10.296, 10.442, 8.81], [7.938, 4.117, 11.8], [5.368, 1.764, 10.805], [9.883, 2.605, 10.96], [8.821, 9.131, 5.451], [3.919, 3.954, 5.881], [5.776, 3.847, 7.929], [0.394, 7.495, 5.783], [2.238, 0.575, 7.137], [6.264, 9.827, 5.269], [6.467, 7.941, 11.834], [7.304, 8.705, 5.896], [3.924, 2.28, 10.472], [0.299, 5.872, 9.316], [0.316, 7.415, 9.77], [8.778, 10.411, 9.382], [6.402, 5.447, 10.082], [6.002, 8.838, 13.076], [3.082, 5.115, 10.416], [7.601, 5.665, 5.979], [6.919, 4.729, 8.733], [7.534, 10.072, 10.386], [4.249, 8.448, 15.003], [7.612, 5.646, 7.601], [2.794, 8.257, 10.091], [9.173, 5.46, 5.532], [1.035, 8.506, 12.102], [2.057, 3.175, 7.52], [10.387, 9.056, 5.939], [0.761, 9.928, 10.021], [5.102, 0.3, 5.925], [6.622, 5.108, 11.684], [5.566, 8.991, 8.275], [5.106, 7.612, 11.014], [1.259, 8.467, 10.514], [8.944, 3.753, 10.49], [7.103, 7.134, 5.442], [5.458, 4.446, 12.52], [1.957, 2.213, 5.106], [2.502, 3.428, 12.842], [1.336, 4.87, 5.622], [6.097, 9.783, 9.614], [6.999, 6.518, 12.407], [3.926, 3.842, 9.967], [2.621, 4.905, 12.011], [2.926, 1.525, 9.421], [7.717, 8.554, 11.031], [8.658, 8.6, 18.883], [2.936, 2.073, 20.023], [10.163, 1.855, 19.828], [1.314, 7.334, 24.064], [2.712, 9.808, 19.729], [6.643, 4.058, 19.988], [8.314, 5.968, 25.539], [10.064, 4.669, 25.168], [4.816, 2.084, 24.066], [4.816, 5.965, 25.536], [10.156, 5.941, 21.464], [8.35, 9.828, 21.554], [1.204, 3.136, 20.265], [6.597, 0.202, 21.444], [6.562, 9.917, 25.166], [6.567, 4.672, 25.166], [0.308, 3.696, 16.066], [4.554, 8.742, 19.392], [6.563, 8.445, 23.774], [1.413, 4.684, 21.49], [1.313, 2.083, 24.068], [1.306, 7.196, 21.962], [1.313, 8.774, 25.589], [8.312, 0.716, 25.543], [3.278, 5.821, 18.311], [9.992, 0.467, 21.445], [10.062, 9.919, 25.166], [3.065, 3.194, 23.782], [10.064, 3.195, 23.78], [8.311, 8.774, 25.586], [4.818, 3.525, 25.593], [4.656, 7.116, 21.953], [1.26, 9.884, 21.832], [4.798, 1.879, 21.877], [6.62, 8.989, 19.724], [4.811, 0.715, 25.538], [10.064, 8.444, 23.776], [3.064, 8.446, 23.776], [3.979, 5.127, 16.583], [8.314, 7.333, 24.061], [3.045, 6.008, 21.54], [8.519, 6.95, 21.932], [4.813, 7.333, 24.062], [3.065, 4.669, 25.168], [1.252, 1.904, 21.935], [1.315, 5.964, 25.537], [5.016, 6.856, 18.654], [8.268, 2.833, 19.926], [3.088, 2.26, 11.895], [4.037, 4.767, 20.298], [1.254, 8.561, 20.34], [1.818, 4.267, 18.591], [8.315, 3.526, 25.593], [7.949, 6.69, 18.584], [10.061, 5.916, 23.581], [6.357, 6.374, 15.305], [8.314, 2.082, 24.068], [6.562, 1.441, 19.832], [1.313, 3.522, 25.596], [3.056, 0.667, 23.582], [10.203, 9.702, 19.726], [3.064, 5.918, 23.582], [10.06, 0.666, 23.583], [3.004, 0.548, 21.42], [4.814, 8.773, 25.59], [6.561, 0.667, 23.582], [4.905, 2.912, 20.057], [1.417, 0.862, 16.478], [1.311, 0.714, 25.54], [6.566, 5.917, 23.579], [6.567, 3.196, 23.779], [3.062, 9.92, 25.167], [1.837, 7.3, 14.353], [2.164, 9.064, 16.266], [8.243, 2.864, 17.943], [8.927, 1.996, 14.102], [6.313, 2.673, 15.608], [8.598, 5.478, 15.868], [4.404, 9.684, 17.71], [8.241, 7.977, 15.308], [6.162, 0.823, 17.245], [9.654, 1.469, 16.43], [4.764, 2.786, 18.093], [9.699, 4.428, 13.943], [10.221, 5.647, 17.733], [4.728, 9.881, 21.237], [10.195, 0.847, 12.458], [2.704, 2.868, 16.435], [2.853, 7.241, 19.923], [6.509, 4.715, 17.102], [9.842, 8.063, 17.206], [6.576, 6.339, 20.767], [1.941, 6.942, 17.468], [8.329, 1.893, 21.831], [8.233, 9.996, 17.52], [4.561, 0.449, 14.138], [3.328, 3.678, 14.2], [10.349, 7.106, 19.823], [6.598, 9.827, 15.302], [6.198, 1.995, 13.153], [4.168, 6.074, 14.248], [10.577, 9.341, 14.36]]}, "run_times": ["melt and quench of 2 cells with the learned potential PET-MAD, 64 runs (174 atoms): 2,699 to 5,147 s each on 4 vCPUs (AMD EPYC, Intel Xeon).", "r²SCAN relaxation, 128 runs (174 atoms): 419 to 4,135 s each on 16 vCPUs (AMD EPYC, Intel Xeon).", "a step, with no result as it stopped with an error, 8 runs: 7 to 9 s each on 16 vCPUs (AMD EPYC, Intel Xeon)."]}